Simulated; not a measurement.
{"formula": "TiTa", "space_group": "P2_1/m", "property": "magnetic moments under pressure", "method": {"name": "r²SCAN, from cells of slightly less and more volume with the shape and atoms relaxed, at 0 K", "program": "dft", "known_error": "In our tests of r²SCAN on three strongly magnetic metals, the net moment's fall with pressure was within 12% of the measured one in two of them, but three times too small in YFe₂, and in 29 crystals whose d ln m/d ln V was 1 or more, another meta-GGA found no magnetic order in half, and typically differed by a factor of two in the rest."}, "notes": ["The values leave out spin–orbit coupling."], "caution": "The crystal's structure or ground state is in some doubt; see the notes after the results.", "values": {"log_moment_slope_with_log_volume": 20.9, "hydrostatic_bulk_modulus_GPa": 145}, "structure": {"cell": {"a": 5.727, "b": 4.605, "c": 8.459, "beta": 108.64}, "sites": [["Ti", "2e", 0.0295, 0.25, 0.085], ["Ti", "2e", 0.1246, 0.25, 0.7545], ["Ti", "2e", 0.5302, 0.25, 0.0881], ["Ta", "2e", 0.2896, 0.25, 0.4177], ["Ta", "2e", 0.6235, 0.25, 0.7564], ["Ta", "2e", 0.792, 0.25, 0.423]], "relaxed_in": "r²SCAN", "starting_structure": "a calculated one from the Open Quantum Materials Database"}, "ground_state": {"method": "r²SCAN", "program": "dft", "energy_above_hull_meV_per_atom": 57, "magnetic_order": "ferrimagnetic", "kind_of_order_is_decided_in_this_method": false}, "notes_on_the_results": {"notes": ["With 2% less and more volume (steps of 0.02 in ln V), and the shape and atoms relaxed, in the same magnetic order, the pressure changes by +3.01 and −2.79 GPa, which is a bulk modulus of 145 GPa. Each 1% of volume changes a by 0.26%, b by 0.36% and c by 0.38%, and the angles too.", "The integral of the spin density's size, which is 0.20 μB per atom, changes by −47.90% when squeezed and by +35.83% when stretched, so d ln m/d ln V is 20.93. The net moment changes by −0.021 and +0.010 μB per formula unit.", "The remaining notes are on the crystal's structure and ground state.", "Learned potentials relaxed some other structures of this formula and put them higher, and DFT didn't calculate them, so one may still be lower.", "DFT often gives a metal weak moments that the real one lacks, so this one's may not be real."]}, "run_times": {"this_property": ["r²SCAN relaxation in a fixed cell, 11 runs (12 atoms, 420 k-points, spin-polarised): from 45 s (3 steps) to 2.0 min (5 steps) on 16 vCPUs, summing to 14 min."]}}